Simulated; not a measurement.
{"formula": "Al2Se3", "space_group": "Cc", "property": "point defect", "of": {"defect": "Dy on Al's site", "site": ["Al", "4a", 0.0314, 0.2525, 0.5026]}, "method": {"name": "r²SCAN+rVV10 supercell at one k-point, searched from several starting structures in PBEsol, corrected for its size, and set against HSE06's band edges, with the 4f electrons of Dy held in the core, as many as Dy³⁺ has", "program": "VASP 6.6.1, with our DFT code for the band edges and the permittivity, and pydefect 0.10.1 for the correction", "known_error": "This sort of defect wasn't checked systematically, but donors' levels deeper than 0.1 eV were 0.4 eV from measured ones on average, and anion vacancies' 0.6 eV; any level at which the 4f shell of Dy gains or loses an electron is missing, and so is any charge that needs one, and localised holes were up to 0.8 eV too deep; formation energies were 0.5 eV off for Schottky and Frenkel pairs, nearly all in halides, and a like calculation of neutral oxygen vacancies was 0.8 eV off."}, "notes": ["Charges from +4 to −4 were calculated, in a supercell of 50 atoms whose images lie 10.8 Å apart. There, at one mean-value k-point, away from Γ, VASP relaxed 34 defect structures with PBEsol, and then, with r²SCAN+rVV10, the best at each charge that the defect held. A relaxation stops, often at its first step in the second functional, once it is predicted to gain under 4 meV more in the first or 8 meV in the second, and that gain is counted. One that runs out of steps may have up to 50 meV left. The size correction (after Kumagai and Oba) uses a static permittivity of 7.6 to 8.9 by axis. Of two sites it is on the one that is lowest at a charge of 0, by 0.04 eV in PBEsol. Its other charges were started only there, and on another site its levels may differ.", "The remaining notes are on the crystal's structure and ground state.", "A crystal with this formula and space group has been made, but this one began from another, predicted structure, and needn't have the same arrangement of atoms.", "The gap in r²SCAN+rVV10 is typically 20 to 30% too narrow, by our tests."], "caution": "Some of these results are doubtful; see the notes after them.", "values": {"host_band_gap_eV": 2.97, "stable_charges": [1, 0, -2], "transition_levels": [{"charges": "+1/0", "above_valence_band_eV": 0.35, "below_conduction_band_eV": 2.62, "kind": "hole localised at the defect"}, {"charges": "0/-2", "above_valence_band_eV": 2.79, "below_conduction_band_eV": 0.17}], "formation_energy_with_fermi_level_at_valence_band_top_eV": {"+2": 1.51, "+1": 1.19, "0": 1.53, "-1": 4.48, "-2": 7.12, "-3": 10.67, "-4": 13.97}, "formation_energy_with_fermi_level_in_mid_gap_eV": 1.53, "growth_for_these_energies": {"favours_the_defect": "most", "chemical_potentials_from_elements_at_0_K_eV": {"Dy": -3.01, "Al": 0.0}, "in_equilibrium_with": ["solid Dy₉Al₅Se₂₁ from the Materials Project"]}, "unpaired_electrons_outside_4f_shells": {"+1": 1, "0": 0, "-2": 0}, "capture_of_a_carrier": {"charge_before": 1, "captures": "electron", "zero_phonon_line_eV": 2.62, "relaxation_energy_eV": 0.59, "mean_phonon_energy_meV": 28, "huang_rhys_factor": null, "classical_barrier_to_nonradiative_capture_eV": 1.74, "emission_peak_if_radiative_eV": 2.03, "emission_width_at_300_K_eV": 0.43}}, "structure": {"cell": {"a": 6.68, "b": 11.725, "c": 6.656, "beta": 108.64}, "sites": [["Al", "4a", 0, 0.0847, 0], ["Al", "4a", 0.0314, 0.2525, 0.5026], ["Se", "4a", 0.1352, 0.4152, 0.3644], ["Se", "4a", 0.1457, 0.2542, 0.8877], ["Se", "4a", 0.1586, 0.0792, 0.3837]], "relaxed_in": "r²SCAN+rVV10", "starting_structure": "a calculated one from the Alexandria database"}, "ground_state": {"method": "r²SCAN+rVV10", "program": "our DFT code", "energy_above_hull_meV_per_atom": 5, "magnetic_order": "none"}, "notes_on_the_results": {"notes": ["Aligned by the mean electrostatic potential, HSE06's valence-band top lies 0.35 eV below r²SCAN+rVV10's, and its conduction-band bottom 0.14 eV above r²SCAN+rVV10's, whose gap is 2.48 eV with the supercell's settings. Unless it is said below, a deep level stays put while those edges move, so its depth changes by that edge's shift.", "At the level (+1/0) the hole is localised on a pair of Se that were 3.78 Å apart. Its energy is taken from the orbital that it empties, in the distorted cell with that orbital filled, since r²SCAN would spread it out, and moves with the valence-band top from r²SCAN to HSE06. The level (0/−2) takes more than one electron at once (negative U), and there the charge −1 lies 0.15 eV higher.", "At a charge of 0, it has 4 Se at 2.60 to 2.72 Å, where Al had 4 Se at 2.32 to 2.44 Å. At a charge of −2, it has 4 Se at 2.63 to 2.85 Å and 2 Al at 3.08 to 3.16 Å, where Al had 4 Se at 2.32 to 2.44 Å, and one Al atom has moved 0.7 Å towards the defect's site. At a charge of +1 the defect has the localised hole. It is shared by two Se, which close from 3.78 to 3.12 Å and hold 45% and 28% of its orbital.", "At a charge of +2 it or the atoms near it can rearrange, but the best such structure that was found misses being stable by 0.33 eV where it comes nearest: it has 4 Se at 2.71 to 2.84 Å, where Al had 4 Se at 2.32 to 2.44 Å, and lies 0.4 Å off the site, and 2 Se atoms have moved 0.8 to 0.9 Å off their sites, and two Se have formed a bond of 2.48 Å.", "At a charge of +1 the defect can capture an electron from the conduction-band bottom, which frees 2.62 eV. The atoms then move, by 7.7 amu^½ Å in mass-weighted distance, and give 0.59 eV to phonons, so the emission peaks at 2.03 eV. Of that relaxation, 0.10 eV is the correction for the cell's size, mostly for the ions' polarisation beyond it. The motion and its forces are only those within the cell. By the forces that set off that motion, the phonons' mean energy is 28 meV, and so the Huang–Rhys factor is 21. That makes the band 0.31 eV wide at half its height in the cold, and 0.43 eV at 300 K. The two states' parabolas cross 1.7 eV up, which is the classical barrier to capture without light. Any error in HSE06's gap passes into these energies. Stiff modes rule the phonons' mean energy, and far softer ones the atoms' motion, so that Huang–Rhys factor can't be trusted. This isn't the light of a transition within Dy's own d or f shells, which wasn't calculated. In our tests in GaN, this method's emission peaks were 0.15 to 0.9 eV too low.", "At a charge of −4 at least one starting structure didn't settle, or rearranged the whole cell, and is left out. The 4f electrons of Dy are held in the core, so any band edge, level or trapping that they would bring is left out. That near the conduction-band bottom, and at so high a charge, (0/−2) may not lie in the gap at all, given the error of the correction for the cell's size.", "The size correction reaches 2.4 eV, so the energy at a charge of −4 is less sure. An electron that might trap itself beside it wasn't sought. Only the nearest neighbours are listed, so longer bonds may be left out. HSE06 often makes so wide a gap too narrow, by a few tenths of an eV or, in the widest, by over 2 eV, so levels may lie further from one edge or both than is given, and one just inside the true gap may be missed. The edges' error also passes into the formation energies of charged states, and of those with a shallow or localised carrier.", "The remaining notes are on the crystal's structure and ground state.", "The crystal lies 5 meV per atom above another structure of this formula, one built by analogy with a form of GaCrSe₃, in space group Pnma."]}, "run_times": {"this_property": ["Our DFT code, r²SCAN single point, 2 runs (10 atoms): 12 s (36 k-points) and 28 s (180 k-points) on 4 vCPUs (AMD EPYC).", "Our DFT code, r²SCAN single point with band energies (10 atoms, 36 k-points, bands at 97 k-points): 10 s on 16 vCPUs (AMD EPYC).", "Our DFT code, r²SCAN single point with band energies, 2 runs (10 atoms): 12 s (36 k-points, bands at 11 k-points) and 21 s (80 k-points, bands at 4 k-points) on 4 vCPUs.", "Our DFT code, HSE06 single point (10 atoms, 36 k-points): 47 s on 16 vCPUs (Intel Xeon).", "Our DFT code, r²SCAN DFPT Γ-point phonons, permittivity and Born charges with their ground state (10 atoms, 4×4×4 k-mesh, further k-points of its own for the field's response): 72 s on 16 vCPUs (Intel Xeon).", "pydefect, finite-size charge corrections, 43 runs: 2 to 4 s each on 4 vCPUs (AMD EPYC), summing to 1.9 min.", "Its runs, timed or not, include those on the perfect crystal, and any on an element, but not those behind its hull of competing phases."]}}